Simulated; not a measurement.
{"formula": "K2Zn(SO4)2", "space_group": "P2_1/c", "property": "orbital make-up of the electronic states", "method": {"name": "r²SCAN, with Löwdin's projections of the states", "program": "our DFT code", "known_error": "In our tests on 61 crystals, our DFT code and VASP agreed within 0.05 eV on a centre and 1 point on a share nine times in ten, but another choice of orbitals often changes a share by 10 to 60% of itself, and typically moves a centre by 0.1 eV, or by 0.3 for an early metal's d and 0.7 for a metal's p."}, "notes": ["Our DFT code projects the states on free atoms' orbitals, made orthogonal by Löwdin's method, and our own script averages over energy, so counts and shares are approximate.", "A shell's centre is the mean energy of the middle 80% of its filled states, over all its element's atoms, and its marks are the means around their 10% and 90% points. Its count includes its share of the bonds, so a formally empty shell has one too.", "What a shell has below the lowest energy that is counted, as in the 2s bands of N, O and F, is left out, so its count can be short.", "In our tests against measurement (in arXiv:1505.05245 and arXiv:2007.11150), r²SCAN put the d states of Zn and Cd 1.6 to 3.2 eV too high.", "Energies are from the valence-band top, and states are counted down to −12 eV, or −17 for K 3p and Zn 3d. A shell may have gaps between its marks, so its centre is a mean and needn't be a level. Weight in a distant band can pull a mark far out, and the centre too.", "The shares of the highest filled and the lowest empty state are means over any states that are degenerate with them. Those within 0.3 eV can differ, since a flatter band nearby can outweigh that state.", "The remaining notes are on the crystal's structure and ground state.", "The gap in r²SCAN is typically 20 to 30% too narrow, by our tests."], "caution": "Some of these results are doubtful; see the notes after them.", "structure": {"cell": {"a": 5.351, "b": 8.794, "c": 16.792, "beta": 106.47}, "sites": [["K", "4e", 0.0016, 0.1433, 0.2721], ["K", "4e", 0.2128, 0.6734, 0.9768], ["Zn", "4e", 0.3822, 0.0296, 0.1296], ["S", "4e", 0.1828, 0.1111, 0.9285], ["S", "4e", 0.4119, 0.1167, 0.6782], ["O", "4e", 0.093, 0.6195, 0.6257], ["O", "4e", 0.1777, 0.1206, 0.0157], ["O", "4e", 0.2415, 0.03, 0.6091], ["O", "4e", 0.2966, 0.5375, 0.4122], ["O", "4e", 0.3064, 0.2247, 0.1779], ["O", "4e", 0.3185, 0.623, 0.8265], ["O", "4e", 0.3328, 0.2367, 0.9084], ["O", "4e", 0.3982, 0.0478, 0.7581]], "relaxed_in": "r²SCAN", "starting_structure": "a measured one from the Crystallography Open Database"}, "values": {"filled_shells": {"K 3p": {"electrons_per_atom": 6.0, "centre_eV": -10.93, "lower_mark_eV": -11.1, "upper_mark_eV": -10.7}, "Zn 3d": {"electrons_per_atom": 10.0, "centre_eV": -4.04, "lower_mark_eV": -5.4, "upper_mark_eV": -2.2}, "S 3p": {"electrons_per_atom": 1.2, "centre_eV": -5.97, "lower_mark_eV": -7.0, "upper_mark_eV": -3.2}, "O 2p": {"electrons_per_atom": 5.0, "centre_eV": -2.76, "lower_mark_eV": -6.9, "upper_mark_eV": -0.2}}, "shares_within_0.3_eV_of_the_valence_band_top_percent": {"O 2p": 96, "Zn 3d": 3, "the rest": 1}, "shares_within_0.3_eV_of_the_conduction_band_bottom_percent": {"O 2p": 6, "S 3p": 1, "the rest": 93}, "shares_of_the_highest_filled_state_percent": {"O 2p": 98, "Zn 3d": 1, "the rest": 1}, "shares_of_the_lowest_empty_state_percent": {"O 2p": 4, "S 3p": 1, "the rest": 95}}, "ground_state": {"method": "r²SCAN", "program": "our DFT code", "energy_above_hull_meV_per_atom": 0, "magnetic_order": "none"}, "notes_on_the_results": {"notes": ["The highest energy at which K 3p holds most of the states is −10.71 eV, and the next band begins 1.00 eV above that.", "The rest of the states lies in shells that aren't named, such as most elements' outer s, or in no orbital, as between the atoms. At the conduction-band bottom it is so large that the named shells are a poor description. Most metals' empty p shells aren't projected on, so their neighbours' counts and shares take in part of that weight."]}, "run_times": {"this_property": ["Our DFT code, r²SCAN single point with density of states (52 atoms, 45 k-points, 308-point k-mesh for the density of states): 2.9 min on 16 vCPUs (AMD EPYC)."]}}